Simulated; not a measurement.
{"formula": "Y5Mg4Ga", "space_group": "P4/mmm", "property": "magnetic moments under pressure", "method": {"name": "r²SCAN, from cells of slightly less and more volume with the shape and atoms relaxed, at 0 K", "program": "dft", "known_error": "In our tests of r²SCAN on three strongly magnetic metals, the net moment's fall with pressure was within 12% of the measured one in two of them, but three times too small in YFe₂, and in 29 crystals whose d ln m/d ln V was 1 or more, another meta-GGA found no magnetic order in half, and typically differed by a factor of two in the rest."}, "caution": "The crystal's structure or ground state is in some doubt; see the notes after the results.", "structure": {"cell": {"a": 3.73, "c": 19.11}, "sites": [["Y", "1a", 0, 0, 0], ["Y", "2g", 0, 0, 0.2067], ["Y", "2g", 0, 0, 0.4114], ["Mg", "2h", 0.5, 0.5, 0.1035], ["Mg", "2h", 0.5, 0.5, 0.3074], ["Ga", "1d", 0.5, 0.5, 0.5]], "relaxed_in": "r²SCAN", "starting_structure": "a calculated one from the Alexandria database"}, "values": {"log_moment_slope_with_log_volume": -0.51, "hydrostatic_bulk_modulus_GPa": 48.0}, "ground_state": {"method": "r²SCAN", "program": "dft", "energy_above_hull_meV_per_atom": 24, "magnetic_order": "ferromagnetic", "kind_of_order_is_decided_in_this_method": false}, "notes_on_the_results": {"notes": ["With 2% less and more volume (steps of 0.02 in ln V), and the shape and atoms relaxed, in the same magnetic order, the pressure changes by +0.99 and −0.93 GPa, which is a bulk modulus of 48.0 GPa. Each 1% of volume changes a by 0.32% and c by 0.35%.", "The integral of the spin density's size, which is 0.10 μB per atom, changes by +1.06% when squeezed and by −0.97% when stretched, so d ln m/d ln V is −0.51. The net moment changes by +0.025 and −0.025 μB per formula unit.", "The remaining notes are on the crystal's structure and ground state.", "The magnetic order is undecided, since a rougher run with opposed spins, which are slight within the atomic spheres, ended near or below parallel spins and wasn't followed up. DFT often gives a metal weak moments that the real one lacks, so this one's may not be real."]}, "run_times": {"this_property": ["r²SCAN relaxation in a fixed cell, 5 runs (10 atoms, 507 k-points, spin-polarised): from 16 s (1 step) to 42 s (4 steps) on 16 vCPUs (AMD EPYC), summing to 2.6 min."]}}